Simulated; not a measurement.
{"formula": "Ti2Cu4GaAl", "space_group": "P4/mmm", "property": "Bader charges", "method": {"name": "r²SCAN, with Bader's analysis of the density", "program": "our DFT code", "known_error": "In our tests on over 100 crystals, our DFT code's and VASP's mean charges of an element differed by 0.01 e in the median, and by about 0.3 e at most, in perchlorates, where our DFT code's match a calculation with all the electrons."}, "notes": ["A Bader charge is not an oxidation state: in a salt it's usually smaller, and in an alloy it also counts how the atoms share the space.", "Our own script averages the atoms' charges, and gives any maximum of the density on a bond between two like atoms of a non-metal or metalloid to those atoms.", "Electrons between the atoms, as in an electride, count as an atom's unless the density has a maximum there."], "values": {"mean_charges_e": {"Ti": 1.35, "Cu": -0.97, "Ga": -0.12, "Al": 1.32}, "mean_basin_volumes_Å3": {"Ti": 10.1, "Cu": 15.7, "Ga": 14.7, "Al": 8.7}}, "structure": {"cell": {"a": 4.221, "c": 5.976}, "sites": [["Ti", "1a", 0, 0, 0], ["Ti", "1d", 0.5, 0.5, 0.5], ["Cu", "4i", 0, 0.5, 0.2488], ["Ga", "1b", 0, 0, 0.5], ["Al", "1c", 0.5, 0.5, 0]], "relaxed_in": "r²SCAN", "starting_structure": "a calculated one from the Open Quantum Materials Database"}, "ground_state": {"method": "r²SCAN", "program": "our DFT code", "energy_above_hull_meV_per_atom": 9, "magnetic_order": "none"}, "run_times": {"this_property": ["Our DFT code, r²SCAN single point with Bader charges (8 atoms, 810 k-points): 39 s on 4 vCPUs (Intel Xeon)."]}}